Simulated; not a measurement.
{"material": "amorphous SiO₂/largely crystalline HfO₂ with an oxide layer of 50% Dy and 50% Nb", "family": "dipole layers between amorphous silica and largely crystalline hafnia", "design": {"dopant": "Dy", "codopant": "Nb", "share": 50}, "added_cations_1e14_per_cm2": {"Dy": 3.63, "Nb": 3.63}, "method": "Learned potentials made this structure. NEP89 quenched the two films, and PET-MAD relaxed them, and then, with every mass set to 25 u, melted the middle of the stack at 5000 K, held it at 3200 K for 4.5 ps, cooled it to 1400 K in 9 ps and then to 100 K, and relaxed it. r²SCAN in our DFT code at 500 eV (PAW, Γ point, dipole correction) then relaxed it for up to 12 steps, towards 0.12 eV/Å. Atoms tagged 0 stayed where the potentials put them, and those tagged 2 moved as one body. The undoped stacks' and crystalline oxides' values were calculated beforehand in our DFT code, with the same PAW files. A threshold shift is the vacuum step of a blank, which is the same stack with a layer of HfO₂, less this stack's. The learned potential is poor for open 4f shells, so it melted Y in place of Dy, and only the DFT relaxation tells the two apart. There Dy is trivalent, with its 4f electrons held in the core, so their levels are left out of the gap.", "check_against_measurements": "This method missed its check: for six elements, differences between mean shifts were 0.32 V off, where 0.25 was allowed and predicting no change gives 0.44. That supports a large change's direction, and not its size. The other quantities are unchecked. Measured with Dy alone, in other stacks: about −0.25 V from a 1 nm cap, of which an unknown share reached the interface (Van Elshocht et al., Journal of Vacuum Science and Technology B 27, 209, 2009). No measured shift was compared for Nb.", "limits": "There is no silicon channel, gate metal or fixed charge, and the layer was put at the interface by hand. The potentials have no explicit long-range electrostatics. PET-MAD's energies favour large dipoles more than r²SCAN's do, so it probably exaggerates differences between layers. The slab's free faces can set its gap. The melt's height is fixed by an assumed volume for each oxide, which the added thickness mostly repeats.", "note": "This is one small glass. Its step scatters from glass to glass by 0.6 to 1.2 V, depending on the layer, so only the mean of many is a prediction. A state's shares are as our DFT code divides it among the atoms, and another division would give other shares.", "caution": "Some of these results are doubtful; see the notes after them.", "zero_of_the_shifts": "The blank only adds HfO₂ to HfO₂, which should shift nothing, yet its vacuum step lies 0.26 ± 0.05 V from that of the stack with no layer, for an unknown cause. So the zero of these shifts is unsure by about that much, and those from the blank were mostly more negative than the measured ones.", "threshold_shift_of_all_cells_V": {"mean": -0.308, "standard_error": 0.074, "cells": 126, "mean_from_the_stack_with_no_layer": -0.041}, "r2SCAN": {"vacuum_step_hafnia_less_silica_eV": -1.076, "slab_gap_eV": 3.768, "highest_filled_state_shares": {"Si": 0.02, "O": 0.94, "Hf": 0.0, "Dy": 0.03, "Nb": 0.0}, "lowest_empty_state_shares": {"Si": 0.01, "O": 0.32, "Hf": 0.05, "Dy": 0.01, "Nb": 0.61}, "threshold_shift_V": -1.326, "largest_force_left_eV_per_angstrom": 0.118, "dopants": {"Dy": {"effective_coordination_number": 5.05, "oxygen_bond_angstrom": 2.234, "share_of_its_oxygens_on_Si": 0.65, "share_of_its_oxygens_on_Hf": 0.12}, "Nb": {"effective_coordination_number": 4.63, "oxygen_bond_angstrom": 1.914, "share_of_its_oxygens_on_Si": 0.29, "share_of_its_oxygens_on_Hf": 0.35}}, "Si_O_Si_bridges": 40, "oxygens_on_one_Si": 16, "O_O_bonds": 0}, "structure_from_the_learned_potentials": {"cell_angstrom": [10.5, 10.5, 30.0], "elements": "Si O O O O O Si Si Si O O Si O O O O Si O Si O O Si Si O O O Si O O Si O O Si Si O Si O Si O O Si Si Si O O O O O Si O O O O O O O O O Si O O O Si O Si O Si O O O Si O Hf Hf Hf O O O O O O O O O O O O Hf Hf Hf O O Hf Hf Hf O Hf Hf O Hf Hf O O O O O Hf O O O Hf Hf O Hf O O O Hf O Hf O O O O O O O O Hf O O O O O O Hf Hf Hf O Hf O O O O O O O O Dy O Dy Nb O O Dy Dy Nb O Nb O O O O O O O O Nb", "tags": "111000101110100101011000000101000111100011001001010100101011011010010101222211222112211111121122212121211122111121112212211112222212212122211122111111111111111111111111", "positions_angstrom": [[9.434, 5.786, 11.433], [8.94, 5.091, 10.064], [4.504, 9.954, 10.1], [1.648, 9.165, 5.86], [3.771, 7.743, 5.482], [7.476, 1.032, 6.123], [3.073, 3.727, 14.972], [8.667, 5.42, 8.537], [5.346, 4.322, 17.068], [7.938, 0.994, 15.214], [6.027, 3.771, 11.155], [5.131, 8.196, 6.27], [8.959, 7.355, 11.34], [7.151, 5.95, 8.417], [3.136, 3.356, 7.426], [6.377, 7.101, 11.858], [9.757, 3.975, 6.514], [8.778, 4.91, 12.631], [4.71, 3.02, 7.398], [1.945, 1.04, 12.601], [1.867, 4.459, 9.495], [0.182, 9.459, 6.476], [2.316, 7.725, 6.179], [6.136, 0.165, 8.146], [9.752, 8.157, 6.139], [8.655, 4.036, 7.703], [6.038, 0.501, 6.586], [0.077, 10.087, 13.045], [9.465, 2.635, 5.709], [1.818, 4.791, 11.109], [4.958, 1.707, 6.46], [1.26, 6.576, 5.76], [10.224, 6.617, 6.324], [3.614, 9.002, 11.071], [6.417, 9.874, 20.222], [5.413, 2.46, 10.515], [5.514, 10.217, 15.016], [5.891, 5.716, 7.428], [1.317, 1.88, 8.727], [0.708, 3.971, 7.231], [6.055, 10.292, 9.732], [2.814, 2.388, 12.278], [0.189, 0.71, 8.886], [9.818, 6.382, 7.896], [7.688, 9.029, 12.864], [0.458, 9.828, 8.052], [9.933, 0.17, 5.761], [6.378, 1.154, 10.556], [9.016, 1.282, 6.477], [3.469, 2.845, 13.679], [6.062, 6.858, 6.254], [2.037, 9.397, 11.088], [9.345, 1.273, 8.098], [4.539, 5.926, 8.319], [3.719, 7.556, 10.172], [2.402, 7.455, 7.789], [3.228, 5.335, 11.588], [9.585, 5.311, 5.586], [0.994, 10.443, 11.776], [1.599, 3.342, 11.801], [4.741, 8.423, 7.84], [4.276, 7.058, 14.965], [6.925, 10.245, 15.731], [5.104, 2.772, 8.942], [7.539, 8.187, 11.514], [5.697, 9.625, 5.763], [1.774, 3.389, 8.296], [0.555, 5.752, 11.462], [5.662, 4.224, 6.828], [2.151, 5.338, 17.145], [3.788, 7.325, 8.596], [0.1, 0.451, 10.488], [4.438, 4.532, 24.078], [7.938, 9.784, 24.096], [6.188, 1.867, 22.981], [7.938, 0.752, 22.703], [2.682, 7.401, 20.736], [6.088, 2.881, 17.156], [6.19, 8.49, 24.465], [4.439, 3.279, 22.493], [7.942, 8.534, 22.51], [7.949, 7.476, 18.754], [2.38, 0.153, 15.882], [6.186, 5.679, 24.51], [6.185, 0.433, 24.517], [4.488, 4.677, 18.473], [6.166, 2.072, 20.8], [2.741, 6.281, 18.902], [4.473, 8.718, 20.36], [6.336, 6.104, 19.146], [2.696, 4.691, 20.31], [4.438, 0.751, 22.696], [9.589, 6.183, 18.537], [1.032, 3.34, 20.409], [4.438, 9.786, 24.093], [0.938, 0.753, 22.696], [0.938, 4.533, 24.083], [7.854, 3.291, 20.368], [4.441, 8.531, 22.509], [6.011, 0.912, 18.988], [7.937, 4.531, 24.081], [4.381, 4.258, 15.771], [2.688, 0.436, 24.514], [1.406, 2.348, 18.666], [9.683, 9.813, 20.275], [10.367, 9.922, 15.908], [2.69, 7.122, 22.99], [9.685, 3.24, 24.456], [2.673, 2.106, 20.892], [0.357, 4.665, 19.103], [4.38, 3.531, 20.334], [0.857, 8.716, 20.336], [9.691, 8.492, 24.466], [8.094, 8.669, 20.426], [9.702, 2.538, 20.85], [1.35, 9.903, 18.482], [7.939, 6.007, 22.698], [9.688, 1.87, 22.985], [4.562, 7.215, 19.003], [9.69, 7.123, 22.991], [2.69, 5.68, 24.511], [2.079, 2.826, 15.9], [9.694, 7.284, 20.86], [0.807, 7.29, 18.817], [2.627, 9.905, 20.705], [2.69, 3.24, 24.448], [0.934, 3.28, 22.499], [9.689, 0.435, 24.518], [2.688, 1.869, 22.979], [7.938, 3.28, 22.496], [6.242, 7.405, 20.876], [9.688, 5.68, 24.511], [0.94, 6.004, 22.697], [10.496, 3.468, 14.458], [0.939, 8.53, 22.509], [0.763, 3.747, 17.219], [0.938, 9.787, 24.092], [6.189, 7.122, 22.989], [6.187, 3.238, 24.45], [2.714, 0.768, 19.243], [1.379, 7.942, 15.063], [8.219, 4.977, 19.372], [4.44, 6.005, 22.692], [2.688, 8.492, 24.463], [6.384, 5.554, 17.182], [9.524, 6.521, 14.581], [3.95, 2.12, 11.184], [7.086, 9.097, 10.203], [0.655, 1.256, 14.818], [9.819, 5.172, 16.82], [9.424, 8.635, 14.297], [7.933, 2.226, 16.677], [9.828, 2.299, 16.759], [6.083, 4.602, 20.514], [5.692, 8.391, 13.943], [5.161, 5.651, 10.914], [9.186, 4.724, 14.516], [2.29, 5.078, 14.513], [1.522, 9.302, 16.643], [4.348, 10.091, 18.81], [4.318, 2.065, 18.955], [6.926, 0.312, 17.278], [7.601, 8.803, 15.511], [4.197, 8.816, 12.504], [2.76, 7.805, 17.206], [7.851, 3.746, 15.47], [7.837, 2.088, 18.755], [2.642, 6.652, 15.566]]}, "structure_after_r2SCAN": {"cell_angstrom": [10.5, 10.5, 30.0], "elements": "Si O O O O O Si Si Si O O Si O O O O Si O Si O O Si Si O O O Si O O Si O O Si Si O Si O Si O O Si Si Si O O O O O Si O O O O O O O O O Si O O O Si O Si O Si O O O Si O Hf Hf Hf O O O O O O O O O O O O Hf Hf Hf O O Hf Hf Hf O Hf Hf O Hf Hf O O O O O Hf O O O Hf Hf O Hf O O O Hf O Hf O O O O O O O O Hf O O O O O O Hf Hf Hf O Hf O O O O O O O O Dy O Dy Nb O O Dy Dy Nb O Nb O O O O O O O O Nb", "tags": "111000101110100101011000000101000111100011001001010100101011011010010101222211222112211111121122212121211122111121112212211112222212212122211122111111111111111111111111", "positions_angstrom": [[9.457, 5.792, 11.412], [8.951, 5.079, 10.056], [4.486, 9.951, 10.067], [1.648, 9.165, 5.86], [3.771, 7.743, 5.482], [7.476, 1.032, 6.123], [3.129, 3.698, 14.893], [8.667, 5.42, 8.537], [5.414, 4.317, 16.966], [8.041, 0.956, 15.12], [5.997, 3.749, 11.177], [5.131, 8.196, 6.27], [8.963, 7.355, 11.291], [7.151, 5.95, 8.417], [3.136, 3.356, 7.426], [6.383, 7.098, 11.834], [9.757, 3.975, 6.514], [8.823, 4.917, 12.615], [4.71, 3.02, 7.398], [1.931, 1.049, 12.574], [1.885, 4.461, 9.489], [0.182, 9.459, 6.476], [2.316, 7.725, 6.179], [6.136, 0.165, 8.146], [9.752, 8.157, 6.139], [8.655, 4.036, 7.703], [6.038, 0.501, 6.586], [0.07, 10.106, 13.024], [9.465, 2.635, 5.709], [1.839, 4.803, 11.098], [4.958, 1.707, 6.46], [1.26, 6.576, 5.76], [10.224, 6.617, 6.324], [3.601, 9.008, 11.048], [6.499, 9.91, 20.098], [5.4, 2.443, 10.512], [5.573, 10.266, 14.926], [5.891, 5.716, 7.428], [1.317, 1.88, 8.727], [0.708, 3.971, 7.231], [6.043, 10.285, 9.722], [2.821, 2.375, 12.239], [0.189, 0.71, 8.886], [9.818, 6.382, 7.896], [7.7, 9.043, 12.81], [0.458, 9.828, 8.052], [9.933, 0.17, 5.761], [6.364, 1.138, 10.56], [9.016, 1.282, 6.477], [3.541, 2.822, 13.605], [6.062, 6.858, 6.254], [2.023, 9.405, 11.061], [9.345, 1.273, 8.098], [4.539, 5.926, 8.319], [3.71, 7.557, 10.168], [2.402, 7.455, 7.789], [3.247, 5.35, 11.577], [9.585, 5.311, 5.586], [0.988, 10.45, 11.756], [1.618, 3.356, 11.791], [4.741, 8.423, 7.84], [4.331, 7.012, 14.869], [6.982, 10.251, 15.644], [5.104, 2.772, 8.942], [7.544, 8.182, 11.476], [5.697, 9.625, 5.763], [1.774, 3.389, 8.296], [0.579, 5.775, 11.43], [5.662, 4.224, 6.828], [2.202, 5.348, 17.028], [3.788, 7.325, 8.596], [0.081, 0.457, 10.482], [4.524, 4.59, 23.947], [8.024, 9.842, 23.965], [6.274, 1.925, 22.85], [8.024, 0.81, 22.572], [2.764, 7.44, 20.592], [6.154, 2.875, 17.083], [6.276, 8.548, 24.334], [4.525, 3.336, 22.362], [8.028, 8.591, 22.379], [8.034, 7.509, 18.622], [2.379, 0.147, 15.76], [6.272, 5.737, 24.379], [6.271, 0.491, 24.386], [4.536, 4.7, 18.345], [6.246, 2.115, 20.672], [2.836, 6.314, 18.768], [4.56, 8.753, 20.231], [6.431, 6.144, 19.016], [2.762, 4.728, 20.176], [4.524, 0.809, 22.565], [9.672, 6.22, 18.417], [1.106, 3.379, 20.282], [4.524, 9.844, 23.962], [1.024, 0.81, 22.565], [1.024, 4.591, 23.952], [7.937, 3.33, 20.244], [4.526, 8.589, 22.378], [6.075, 0.958, 18.88], [8.023, 4.589, 23.95], [4.448, 4.219, 15.676], [2.774, 0.494, 24.383], [1.478, 2.376, 18.549], [9.766, 9.842, 20.133], [10.385, 9.884, 15.876], [2.776, 7.179, 22.859], [9.771, 3.298, 24.325], [2.751, 2.15, 20.766], [0.409, 4.69, 18.981], [4.446, 3.572, 20.206], [0.94, 8.754, 20.203], [9.777, 8.55, 24.335], [8.176, 8.71, 20.294], [9.78, 2.576, 20.727], [1.44, 9.919, 18.378], [8.025, 6.065, 22.567], [9.773, 1.928, 22.854], [4.654, 7.25, 18.876], [9.776, 7.181, 22.86], [2.776, 5.738, 24.38], [2.13, 2.804, 15.814], [9.777, 7.322, 20.723], [0.886, 7.324, 18.668], [2.709, 9.948, 20.594], [2.775, 3.298, 24.317], [1.02, 3.337, 22.368], [9.775, 0.493, 24.386], [2.774, 1.927, 22.848], [8.024, 3.338, 22.365], [6.332, 7.44, 20.744], [9.774, 5.738, 24.38], [1.026, 6.062, 22.566], [10.548, 3.487, 14.406], [1.024, 8.588, 22.378], [0.822, 3.751, 17.108], [1.024, 9.844, 23.961], [6.275, 7.18, 22.858], [6.273, 3.296, 24.319], [2.79, 0.8, 19.127], [1.412, 7.937, 14.964], [8.302, 5.019, 19.266], [4.526, 6.063, 22.561], [2.774, 8.55, 24.332], [6.452, 5.552, 17.055], [9.568, 6.549, 14.492], [3.919, 2.081, 11.118], [7.068, 9.079, 10.167], [0.615, 1.245, 14.776], [9.87, 5.177, 16.695], [9.424, 8.642, 14.247], [7.998, 2.211, 16.581], [9.9, 2.281, 16.662], [6.154, 4.634, 20.365], [5.702, 8.41, 13.888], [5.174, 5.639, 10.887], [9.242, 4.741, 14.501], [2.352, 5.049, 14.42], [1.565, 9.283, 16.545], [4.427, 10.126, 18.697], [4.383, 2.101, 18.838], [6.994, 0.324, 17.183], [7.603, 8.781, 15.461], [4.182, 8.845, 12.482], [2.849, 7.806, 17.076], [7.897, 3.718, 15.389], [7.929, 2.116, 18.64], [2.678, 6.643, 15.447]]}, "notes_on_the_results": {"known_limit": "Where our DFT code holds a lanthanide's 4f shell in the core, it uses pslibrary's PAW files with an added f projector. That projector was set by agreement with VASP, so a repeat in VASP isn't wholly independent. "}, "run_times": ["melt and quench of 2 cells with the learned potential PET-MAD, 64 runs (168 atoms): 1,987 to 5,715 s each on 4 vCPUs (AMD EPYC, Intel Xeon).", "r²SCAN relaxation in our DFT code, 127 runs (168 atoms): 121 to 622 s each on 16 vCPUs (AMD EPYC, Intel Xeon).", "HSE06 single point in our DFT code, 4 runs (168 atoms): 424 to 1,151 s each on 16 vCPUs (AMD EPYC, Intel Xeon)."]}